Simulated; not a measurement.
{"formula": "In2ThBr6", "space_group": "C2/c", "property": "infrared spectrum", "method": {"name": "r²SCAN+rVV10, from the harmonic vibrations at Γ and the Born charges, with the response to a field in r²SCAN", "program": "dft", "known_error": "In our tests of r²SCAN on 200 measured infrared and Raman lines of 41 crystals, half of the frequencies were within 1.6% and nine in ten within 7%, soft ones worst, but no intensity was compared with a measurement."}, "notes": ["By symmetry, the optical modes are 13Ag + 14Bg, seen in Raman spectra alone; and 12Au + 12Bu, seen in infrared spectra alone.", "Only a few kinds of bond are examined in naming a mode's motion, so it may also stretch others.", "The lines are at their harmonic, transverse frequencies. Stability away from Γ wasn't calculated. Intensities are areas, averaged over directions and for a mole of the formula as it's written. A relative one has the largest as 100, and is null where symmetry forbids the line. Brackets give the direction of the field that is absorbed. Only the main shares of the kinetic energy are given.", "The values leave out spin–orbit coupling.", "The remaining notes are on the crystal's structure and ground state.", "The gap of a halide in r²SCAN+rVV10 is typically 25 to 35% too narrow, by our tests."], "caution": "Some of these results are doubtful; see the notes after them.", "structure": {"cell": {"a": 8.81, "b": 14.362, "c": 9.014, "beta": 92.97}, "sites": [["In", "8f", 0.0038, 0.1522, 0.0067], ["Th", "4e", 0, 0.441, 0.25], ["Br", "8f", 0.037, 0.3832, 0.9437], ["Br", "8f", 0.1931, 0.0077, 0.2753], ["Br", "8f", 0.2023, 0.2745, 0.2858]], "relaxed_in": "r²SCAN+rVV10", "starting_structure": "a calculated one from the Materials Project"}, "values": {"infrared_active_lines": 24, "strongest_line_cm-1": 154, "its_intensity_km_per_mol": 262, "total_intensity_km_per_mol": 1320, "highest_polar_longitudinal_frequency_cm-1": 192, "lines": [{"frequency_cm-1": 11, "symmetry": "Bg", "relative_intensity": null, "raman_active": true, "kinetic_energy": "In 90%"}, {"frequency_cm-1": 11, "symmetry": "Bu (⊥ b)", "relative_intensity": 47, "raman_active": false, "kinetic_energy": "In 75%, Br 20%"}, {"frequency_cm-1": 13, "symmetry": "Au (∥ b)", "relative_intensity": 0, "raman_active": false, "kinetic_energy": "In 87%"}, {"frequency_cm-1": 16, "symmetry": "Ag", "relative_intensity": null, "raman_active": true, "kinetic_energy": "In 81%, Br 19%"}, {"frequency_cm-1": 24, "symmetry": "Ag", "relative_intensity": null, "raman_active": true, "kinetic_energy": "Br 72%, In 18%"}, {"frequency_cm-1": 26, "symmetry": "Au (∥ b)", "relative_intensity": 1, "raman_active": false, "kinetic_energy": "Br 87%"}, {"frequency_cm-1": 28, "symmetry": "Bu (⊥ b)", "relative_intensity": 14, "raman_active": false, "kinetic_energy": "In 50%, Br 47%"}, {"frequency_cm-1": 28, "symmetry": "Bg", "relative_intensity": null, "raman_active": true, "kinetic_energy": "In 52%, Br 45%"}, {"frequency_cm-1": 32, "symmetry": "Bu (⊥ b)", "relative_intensity": 2, "raman_active": false, "kinetic_energy": "In 89%"}, {"frequency_cm-1": 37, "symmetry": "Bg", "relative_intensity": null, "raman_active": true, "kinetic_energy": "In 75%, Br 18%"}, {"frequency_cm-1": 39, "symmetry": "Au (∥ b)", "relative_intensity": 61, "raman_active": false, "kinetic_energy": "In 74%, Br 23%"}, {"frequency_cm-1": 40, "symmetry": "Ag", "relative_intensity": null, "raman_active": true, "kinetic_energy": "In 94%"}, {"frequency_cm-1": 41, "symmetry": "Bg", "relative_intensity": null, "raman_active": true, "kinetic_energy": "Br 56%, In 42%"}, {"frequency_cm-1": 43, "symmetry": "Bu (⊥ b)", "relative_intensity": 40, "raman_active": false, "kinetic_energy": "Br 67%, In 31%"}, {"frequency_cm-1": 48, "symmetry": "Bg", "relative_intensity": null, "raman_active": true, "kinetic_energy": "Br 65%, Th 28%"}, {"frequency_cm-1": 52, "symmetry": "Ag", "relative_intensity": null, "raman_active": true, "kinetic_energy": "In 66%, Br 19%, Th 16%"}, {"frequency_cm-1": 54, "symmetry": "Bg", "relative_intensity": null, "raman_active": true, "kinetic_energy": "Br 75%, In 18%"}, {"frequency_cm-1": 56, "symmetry": "Au (∥ b)", "relative_intensity": 4, "raman_active": false, "kinetic_energy": "In 57%, Br 42%"}, {"frequency_cm-1": 59, "symmetry": "Ag", "relative_intensity": null, "raman_active": true, "kinetic_energy": "Br 61%, In 32%"}, {"frequency_cm-1": 62, "symmetry": "Bu (⊥ b)", "relative_intensity": 40, "raman_active": false, "kinetic_energy": "Br 67%, Th 30%"}, {"frequency_cm-1": 68, "symmetry": "Ag", "relative_intensity": null, "raman_active": true, "kinetic_energy": "Br 96%"}, {"frequency_cm-1": 70, "symmetry": "Bg", "relative_intensity": null, "raman_active": true, "kinetic_energy": "Br 69%, Th 25%"}, {"frequency_cm-1": 71, "symmetry": "Bu (⊥ b)", "relative_intensity": 2, "raman_active": false, "kinetic_energy": "Br 98%"}, {"frequency_cm-1": 73, "symmetry": "Au (∥ b)", "relative_intensity": 5, "raman_active": false, "kinetic_energy": "Br 64%, In 35%"}, {"frequency_cm-1": 77, "symmetry": "Au (∥ b)", "relative_intensity": 10, "raman_active": false, "kinetic_energy": "Br 83%"}, {"frequency_cm-1": 87, "symmetry": "Ag", "relative_intensity": null, "raman_active": true, "kinetic_energy": "Br 97%"}, {"frequency_cm-1": 87, "symmetry": "Bg", "relative_intensity": null, "raman_active": true, "kinetic_energy": "Br 81%, Th 17%"}, {"frequency_cm-1": 89, "symmetry": "Ag", "relative_intensity": null, "raman_active": true, "kinetic_energy": "Br 57%, Th 38%"}, {"frequency_cm-1": 91, "symmetry": "Bu (⊥ b)", "relative_intensity": 14, "raman_active": false, "kinetic_energy": "Br 67%, Th 32%"}, {"frequency_cm-1": 95, "symmetry": "Bg", "relative_intensity": null, "raman_active": true, "kinetic_energy": "Br 70%, Th 28%"}, {"frequency_cm-1": 96, "symmetry": "Au (∥ b)", "relative_intensity": 0, "raman_active": false, "kinetic_energy": "Br 99%"}, {"frequency_cm-1": 100, "symmetry": "Bu (⊥ b)", "relative_intensity": 5, "raman_active": false, "kinetic_energy": "Br 98%"}, {"frequency_cm-1": 103, "symmetry": "Bg", "relative_intensity": null, "raman_active": true, "kinetic_energy": "Br 94%"}, {"frequency_cm-1": 107, "symmetry": "Ag", "relative_intensity": null, "raman_active": true, "kinetic_energy": "Br 99%"}, {"frequency_cm-1": 110, "symmetry": "Bu (⊥ b)", "relative_intensity": 3, "raman_active": false, "kinetic_energy": "Br 93%"}, {"frequency_cm-1": 117, "symmetry": "Au (∥ b)", "relative_intensity": 1, "raman_active": false, "kinetic_energy": "Br 89%"}, {"frequency_cm-1": 120, "symmetry": "Bu (⊥ b)", "relative_intensity": 1, "raman_active": false, "kinetic_energy": "Br 99%", "motion": "stretches Th–Br"}, {"frequency_cm-1": 122, "symmetry": "Bg", "relative_intensity": null, "raman_active": true, "kinetic_energy": "Br 99%", "motion": "stretches Th–Br"}, {"frequency_cm-1": 124, "symmetry": "Ag", "relative_intensity": null, "raman_active": true, "kinetic_energy": "Br 96%", "motion": "stretches Th–Br"}, {"frequency_cm-1": 131, "symmetry": "Au (∥ b)", "relative_intensity": 18, "raman_active": false, "kinetic_energy": "Br 83%, Th 17%", "motion": "stretches Th–Br"}, {"frequency_cm-1": 134, "symmetry": "Bg", "relative_intensity": null, "raman_active": true, "kinetic_energy": "Br 99%", "motion": "stretches Th–Br"}, {"frequency_cm-1": 135, "symmetry": "Au (∥ b)", "relative_intensity": 32, "raman_active": false, "kinetic_energy": "Br 85%", "motion": "stretches Th–Br"}, {"frequency_cm-1": 139, "symmetry": "Ag", "relative_intensity": null, "raman_active": true, "kinetic_energy": "Br 88%", "motion": "stretches Th–Br"}, {"frequency_cm-1": 146, "symmetry": "Bg", "relative_intensity": null, "raman_active": true, "kinetic_energy": "Br 62%, Th 38%", "motion": "stretches Th–Br"}, {"frequency_cm-1": 147, "symmetry": "Bu (⊥ b)", "relative_intensity": 73, "raman_active": false, "kinetic_energy": "Br 73%, Th 26%", "motion": "stretches Th–Br"}, {"frequency_cm-1": 154, "symmetry": "Bu (⊥ b)", "relative_intensity": 100, "raman_active": false, "kinetic_energy": "Br 62%, Th 38%", "motion": "stretches Th–Br"}, {"frequency_cm-1": 159, "symmetry": "Au (∥ b)", "relative_intensity": 29, "raman_active": false, "kinetic_energy": "Br 81%, Th 19%", "motion": "stretches Th–Br"}, {"frequency_cm-1": 166, "symmetry": "Bg", "relative_intensity": null, "raman_active": true, "kinetic_energy": "Br 58%, Th 42%", "motion": "stretches Th–Br"}, {"frequency_cm-1": 166, "symmetry": "Ag", "relative_intensity": null, "raman_active": true, "kinetic_energy": "Br 93%", "motion": "stretches Th–Br"}, {"frequency_cm-1": 176, "symmetry": "Ag", "relative_intensity": null, "raman_active": true, "kinetic_energy": "Br 100%", "motion": "stretches Th–Br"}, {"frequency_cm-1": 188, "symmetry": "Au (∥ b)", "relative_intensity": 1, "raman_active": false, "kinetic_energy": "Br 100%", "motion": "stretches Th–Br"}]}, "ground_state": {"method": "r²SCAN+rVV10", "program": "dft", "energy_above_hull_meV_per_atom": 0, "magnetic_order": "none"}, "notes_on_the_results": {"notes": ["The Born charges, as means over directions and each element's atoms, are 2.22 for In, 5.40 for Th and −1.64 for Br. A line's dipole needn't follow from the mean Born charges, since their principal values run from −2.93 to −0.54 for Br.", "The polar mode at 11 cm⁻¹ is so soft that a small error in the forces would move it far.", "The lowest vibration at Γ, at 11 cm⁻¹, is too near zero to tell whether the crystal would distort.", "The remaining notes are on the crystal's structure and ground state.", "Learned potentials relaxed some other structures of this formula and put them higher, and DFT didn't calculate them, so one may still be lower."]}, "run_times": {"this_property": ["r²SCAN+rVV10 finite-difference Γ-point phonons with their ground state (18 atoms, 36 k-points): 5.5 min on 16 vCPUs (Intel Xeon).", "r²SCAN DFPT permittivity and Born charges with their ground state (18 atoms, 36 k-points, further k-points of its own for the field's response): 31 s on 16 vCPUs (AMD EPYC).", "Together these used 97 vCPU-minutes."]}}